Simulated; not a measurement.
{"formula": "Na2NiGaO4", "space_group": "P2/m", "property": "Bader charges", "method": {"name": "r²SCAN+U (U = 2.4 eV on Ni), with Bader's analysis of the density", "program": "our DFT code", "known_error": "In our tests on over 100 crystals, our DFT code's and VASP's mean charges of an element differed by 0.01 e in the median, and by about 0.3 e at most, in perchlorates, where our DFT code's match a calculation with all the electrons."}, "notes": ["Sites are numbered by element in the order of the structure's list, and are given only where an element's atoms differ by 0.05 e or more.", "A Bader charge is not an oxidation state: in a salt it's usually smaller, and in an alloy it also counts how the atoms share the space.", "Our own script averages the atoms' charges, and gives any maximum of the density on a bond between two like atoms of a non-metal or metalloid to those atoms.", "The remaining notes are on the crystal's structure and ground state.", "In our tests on oxides, the gap in r²SCAN with a U missed measured ones by 0.5 eV on average, and was about as often too wide as too narrow.", "r²SCAN+U can choose the wrong magnetic order, or give one to a crystal that really has none."], "caution": "The crystal's structure or ground state is in some doubt; see the notes after the results.", "structure": {"cell": {"a": 5.266, "b": 2.893, "c": 5.61, "beta": 109.85}, "sites": [["Na", "1a", 0, 0, 0], ["Na", "1e", 0.5, 0.5, 0], ["Ni", "1f", 0, 0.5, 0.5], ["Ga", "1g", 0.5, 0, 0.5], ["O", "2m", 0.2198, 0, 0.6885], ["O", "2n", 0.2801, 0.5, 0.2928]], "relaxed_in": "r²SCAN+U (U = 2.4 eV on Ni)", "starting_structure": "a calculated one from the Alexandria database"}, "values": {"mean_charges_e": {"Na": 0.86, "Ni": 1.42, "Ga": 1.95, "O": -1.27}, "charges_of_unlike_sites_e": {"O1": -1.18, "O2": -1.37}, "mean_basin_volumes_Å3": {"Na": 7.5, "Ni": 8.0, "Ga": 7.1, "O": 12.6}}, "ground_state": {"method": "r²SCAN+U", "program": "our DFT code", "energy_above_hull_meV_per_atom": 21, "magnetic_order": "ferromagnetic", "kind_of_order_is_decided_in_this_method": false}, "notes_on_the_results": {"notes": ["The remaining notes are on the crystal's structure and ground state.", "The magnetic order is undecided, since the lowest states are too close to rank with confidence.", "The gap depends on the order: in r²SCAN+U and on the same k-points, another state, with opposed spins and no net moment, has a gap that is 0.09 eV wider."]}, "run_times": {"this_property": ["Our DFT code, r²SCAN+U single point with Bader charges (8 atoms, 504 k-points, spin-polarised): 15 s on 16 vCPUs (Intel Xeon)."]}}